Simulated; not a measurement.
{"material": "Mg₂Er on AlN(000-1)", "family": "contacts to nitride semiconductors", "design": {"semiconductor": "AlN", "face": "(000-1)", "contact": "Mg2Er"}, "name": "Mg₂Er on AlN(000-1)", "semiconductor": "AlN", "semiconductor_face": "(000-1)", "contact": "Mg2Er", "contact_structure": "relaxed from COD 1524755", "contact_space_group": "P6_3/mmc", "spin": "none, so any magnetic order is left out", "terminating_element": null, "segregated_element": null, "method": "Periodic cells of alternating semiconductor and contact, each with two interfaces and its own orientation of the contact, which takes the strain. The learned potential PET-MAD chose each cell's endings and arrangement. Our DFT code then relaxed all but the semiconductor's middle in r²SCAN (PAW, 480 eV). A barrier joins r²SCAN's Fermi level to the bulk's HSE06 band edges through the electrostatic potential in that middle, with spin–orbit coupling in the valence edge. It is the named face's, and the interface energy is the mean of that face's and the opposite one's. The interface energy is against the bulk semiconductor and the strained contact, whose strain energy is the learned potential's, at the chemical potentials given, which are in the middle of any range that is left free, and against the pure element for any added atoms. That with no reservoir has each cell at the potentials that favour it least, of those that the two crystals allow. A relaxation has settled once its forces are under 0.12 eV/Å and the next step promises under 0.03 eV, or once they are under 0.35 eV/Å and two steps have gained under 0.03 eV.", "check_against_measurements": {"summary": "This method failed its comparison with measurements on such contacts. Against published electron barriers of 13 contacts on GaN and AlN, it was 1.16 eV off (root mean square), though studies of n-type and p-type layers differ by more than that among themselves. Within one study, the difference between two contacts was 1.00 eV off, which is worse than the 0.42 eV of predicting none. AlGaN₂, BN, most compounds and interface energies are unchecked. That comparison came before the search was made to favour stoichiometric faces, and a rerun of most of its cases was still worse than predicting none. The calculated gaps of GaN and AlN are 3.15 and 5.61 eV, against a measured 3.43 (Liu et al., MRS Proceedings) and 6.02 (Physical Review B 82, 075208, 2010). So these values are this method's, and aren't known to be a real contact's.", "properties": {}}, "known_limit": "Where our DFT code holds a lanthanide's 4f shell in the core, it uses pslibrary's PAW files with an added f projector. That projector was set by agreement with VASP, so a repeat in VASP isn't wholly independent.", "notes": ["with one cell, the barrier is that of the arrangement found, and another search could give a different one", "on this polar face the barrier is rough, as the potential's slope in the semiconductor's middle is followed in a straight line to the face", "the 4f electrons of Er are held in the core, as for a trivalent atom", "every interface is clean and at 0 K; the search lets the outer 3 to 4 Å of each crystal mix, which for a reactive metal can take up most or all of the contact, as that may be only 11 Å thick", "the search is short and can miss the lowest arrangement, and the barriers have no image lowering or band bending", "the k-mesh is shifted to leave out the zone's centre, so states at a band's very edge aren't sampled; a negative barrier means that the Fermi level lies in the band, and its size is rough", "VASP supplied the band edges' small steps from the k-mesh to the true extrema, and the spin–orbit shift", "the learned potential was given Y in place of Er", "in choosing the cells, any more or less N than a stoichiometric face has was priced at whichever end of the semiconductor's range of chemical potentials favours it least", "the search could add or remove outer atoms, so the element that meets the contact needn't be the one that usually ends this face"], "electron_barrier_eV": 1.89, "hole_barrier_eV": 3.72, "hse06_band_gap_eV": 5.61, "interface_energy_J_per_m2": 1.23, "interface_energy_with_no_reservoir_J_per_m2": 1.23, "values_are": "means over the cells", "cells_without_a_result": 0, "barrier_standard_error_eV": 0.27, "barrier_standard_error_is": "from the 0.27 eV by which such a contact's cells usually scatter", "chemical_potentials_against_the_elements_eV": {"Al": -1.63, "N": -1.63, "Mg": -0.06, "Er": -0.13}, "cells": [{"contact_face": "(0001)", "contact_strains_percent": [3.5, 3.5], "area_angstrom2": 33.4, "formula": "Al36Er8Mg16N36", "electron_barrier_eV": 1.89, "hole_barrier_eV": 3.72, "interface_energy_J_per_m2": 1.23, "rough_electron_barrier_at_the_opposite_face_eV": 2.5, "k_mesh": [6, 6, 1], "largest_force_eV_per_angstrom": 0.097, "relaxation_settled": true, "thickest_mixed_layer_angstrom": 0.0, "contact_atoms": 24, "contact_atoms_over_3.6_angstrom_from_the_semiconductors": 18, "structure_from_the_learned_potential": {"lattice_angstrom": [[6.212, 0.0, 0.0], [3.106, 5.38, 0.0], [-0.012, -1.791, 41.558]], "species": ["Er", "Mg", "Er", "Mg", "Mg", "Mg", "Al", "Al", "Al", "Al", "N", "N", "N", "N", "Al", "Al", "Al", "Al", "N", "N", "N", "N", "Al", "Al", "Al", "Al", "N", "N", "N", "N", "Al", "Al", "Al", "Al", "N", "N", "N", "N", "Al", "Al", "Al", "Al", "N", "N", "N", "N", "Al", "Al", "Al", "Al", "N", "N", "N", "N", "Al", "Al", "Al", "Al", "N", "N", "N", "N", "Al", "Al", "Al", "Al", "N", "N", "N", "N", "Al", "Al", "Al", "Al", "N", "N", "N", "N", "Er", "Mg", "Er", "Mg", "Mg", "Mg", "Er", "Mg", "Er", "Mg", "Mg", "Mg", "Er", "Mg", "Er", "Mg", "Mg", "Mg"], "cartesian_positions_angstrom": [[7.771, 4.478, -15.47], [4.665, 2.689, -14.886], [1.559, 0.889, -13.675], [3.094, 3.594, -12.566], [4.665, 0.87, -12.57], [6.24, 3.594, -12.565], [1.555, 2.655, -10.283], [3.08, 0.016, -10.282], [0.029, 0.016, -10.281], [4.66, 2.689, -10.195], [6.224, 3.591, -9.676], [4.66, 0.884, -9.673], [3.096, 3.592, -9.676], [1.554, 0.895, -9.635], [6.219, 3.59, -7.739], [4.659, 0.889, -7.738], [3.1, 3.59, -7.739], [1.554, 0.896, -7.724], [4.66, 2.69, -7.193], [9.317, 5.378, -7.175], [7.765, 2.691, -7.175], [6.214, 5.378, -7.175], [0.0, -0.001, -5.258], [7.766, 2.69, -5.258], [6.213, 5.379, -5.258], [4.66, 2.69, -5.265], [4.659, 0.897, -4.692], [6.211, 3.585, -4.692], [1.553, 0.896, -4.692], [3.107, 3.585, -4.692], [4.659, 0.897, -2.781], [6.212, 3.586, -2.781], [1.553, 0.897, -2.781], [3.106, 3.586, -2.781], [0.0, 0.0, -2.193], [7.765, 2.69, -2.193], [6.212, 5.38, -2.193], [4.659, 2.69, -2.193], [0.0, 0.0, -0.294], [7.765, 2.69, -0.294], [6.212, 5.38, -0.294], [4.659, 2.69, -0.294], [4.659, 0.897, 0.294], [6.212, 3.586, 0.294], [1.553, 0.897, 0.294], [3.106, 3.586, 0.294], [4.659, 0.897, 2.193], [6.212, 3.586, 2.193], [1.553, 0.897, 2.193], [3.106, 3.586, 2.193], [0.0, 0.0, 2.781], [7.765, 2.69, 2.781], [6.212, 5.38, 2.781], [4.659, 2.69, 2.781], [0.0, 0.001, 4.67], [7.766, 2.69, 4.669], [6.213, 5.38, 4.67], [4.66, 2.69, 4.67], [4.659, 0.896, 5.286], [6.213, 3.586, 5.283], [1.553, 0.897, 5.283], [3.106, 3.586, 5.283], [3.109, 3.589, 7.162], [6.209, 3.589, 7.162], [1.553, 0.893, 7.162], [4.659, 0.897, 7.167], [7.765, 2.69, 7.79], [3.11, 5.377, 7.785], [6.208, 5.377, 7.786], [4.659, 2.695, 7.785], [1.555, 2.69, 9.655], [6.178, 0.021, 9.657], [3.142, 0.02, 9.658], [4.661, 2.651, 9.657], [4.659, 0.898, 10.249], [1.553, 0.889, 10.391], [6.207, 3.59, 10.393], [3.113, 3.591, 10.393], [4.658, 4.484, 11.953], [4.657, 0.902, 12.315], [7.762, 2.696, 12.531], [4.654, 2.713, 14.699], [3.121, 5.363, 14.7], [3.078, -0.012, 14.701], [7.757, 2.69, 16.417], [4.653, 0.897, 17.091], [4.653, 4.482, 17.722], [7.763, 4.436, 19.504], [6.246, 1.814, 19.505], [3.062, 1.816, 19.506], [4.654, 4.479, 21.339], [4.655, 0.894, 21.939], [7.759, 2.688, 22.535], [4.654, 2.75, 24.362], [6.15, 5.345, 24.364], [3.154, 5.346, 24.362]]}, "structure_relaxed_in_r2scan": {"lattice_angstrom": [[6.212, 0.0, 0.0], [3.106, 5.38, 0.0], [-0.006, -1.793, 41.567]], "species": ["Er", "Mg", "Er", "Mg", "Mg", "Mg", "Al", "Al", "Al", "Al", "N", "N", "N", "N", "Al", "Al", "Al", "Al", "N", "N", "N", "N", "Al", "Al", "Al", "Al", "N", "N", "N", "N", "Al", "Al", "Al", "Al", "N", "N", "N", "N", "Al", "Al", "Al", "Al", "N", "N", "N", "N", "Al", "Al", "Al", "Al", "N", "N", "N", "N", "Al", "Al", "Al", "Al", "N", "N", "N", "N", "Al", "Al", "Al", "Al", "N", "N", "N", "N", "Al", "Al", "Al", "Al", "N", "N", "N", "N", "Er", "Mg", "Er", "Mg", "Mg", "Mg", "Er", "Mg", "Er", "Mg", "Mg", "Mg", "Er", "Mg", "Er", "Mg", "Mg", "Mg"], "cartesian_positions_angstrom": [[7.77, 4.483, -15.557], [4.66, 2.689, -14.947], [1.556, 0.894, -13.778], [3.086, 3.599, -12.639], [4.662, 0.869, -12.641], [6.237, 3.598, -12.639], [1.553, 2.658, -10.308], [3.079, 0.015, -10.309], [0.026, 0.014, -10.306], [4.659, 2.689, -10.252], [6.219, 3.59, -9.675], [4.659, 0.888, -9.675], [3.1, 3.59, -9.676], [1.553, 0.896, -9.643], [6.218, 3.589, -7.768], [4.659, 0.89, -7.767], [3.101, 3.589, -7.767], [1.554, 0.896, -7.754], [4.659, 2.69, -7.182], [9.317, 5.379, -7.166], [7.765, 2.691, -7.166], [6.214, 5.379, -7.166], [-0.0, -0.0, -5.27], [7.765, 2.691, -5.27], [6.213, 5.379, -5.27], [4.659, 2.69, -5.277], [4.659, 0.898, -4.678], [6.211, 3.586, -4.678], [1.553, 0.896, -4.678], [3.107, 3.586, -4.678], [4.659, 0.897, -2.781], [6.212, 3.586, -2.781], [1.553, 0.897, -2.781], [3.106, 3.586, -2.781], [0.0, 0.0, -2.193], [7.765, 2.69, -2.193], [6.212, 5.38, -2.193], [4.659, 2.69, -2.193], [0.0, 0.0, -0.294], [7.765, 2.69, -0.294], [6.212, 5.38, -0.294], [4.659, 2.69, -0.294], [4.659, 0.897, 0.294], [6.212, 3.586, 0.294], [1.553, 0.897, 0.294], [3.106, 3.586, 0.294], [4.659, 0.897, 2.193], [6.212, 3.586, 2.193], [1.553, 0.897, 2.193], [3.106, 3.586, 2.193], [0.0, 0.0, 2.781], [7.765, 2.69, 2.781], [6.212, 5.38, 2.781], [4.659, 2.69, 2.781], [-0.001, 0.001, 4.682], [7.765, 2.69, 4.678], [6.213, 5.38, 4.682], [4.659, 2.689, 4.682], [4.659, 0.897, 5.28], [6.213, 3.586, 5.274], [1.553, 0.898, 5.274], [3.105, 3.586, 5.274], [3.108, 3.588, 7.173], [6.21, 3.588, 7.173], [1.553, 0.894, 7.173], [4.659, 0.897, 7.184], [7.765, 2.69, 7.775], [3.112, 5.376, 7.761], [6.206, 5.376, 7.761], [4.659, 2.697, 7.761], [1.554, 2.69, 9.668], [6.181, 0.018, 9.661], [3.137, 0.018, 9.661], [4.66, 2.655, 9.661], [4.659, 0.897, 10.195], [1.554, 0.887, 10.346], [6.205, 3.592, 10.347], [3.114, 3.591, 10.349], [4.653, 4.481, 11.959], [4.661, 0.901, 12.281], [7.752, 2.688, 12.584], [4.653, 2.721, 14.677], [3.128, 5.361, 14.677], [3.074, -0.015, 14.674], [7.77, 2.696, 16.39], [4.648, 0.893, 17.058], [4.65, 4.48, 17.693], [7.763, 4.428, 19.453], [6.252, 1.818, 19.455], [3.055, 1.821, 19.454], [4.646, 4.476, 21.291], [4.649, 0.892, 21.868], [7.762, 2.69, 22.461], [4.651, 2.748, 24.294], [6.15, 5.345, 24.296], [3.151, 5.345, 24.295]]}}], "run_times": ["structure search with the learned potential PET-MAD (96 atoms): 303 s on 16 vCPUs (Intel Xeon).", "r²SCAN relaxation in our DFT code (96 atoms): 156 s on 16 vCPUs (Intel Xeon).", "r²SCAN single point in our DFT code (96 atoms): 351 s on 16 vCPUs (Intel Xeon)."]}